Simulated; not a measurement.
{"material": "amorphous Hf₆₆Ta₁₇Zr₁₇ oxide", "nominal_atomic_percent": {"Hf": 21.39, "O": 67.59, "Ta": 5.51, "Zr": 5.51}, "how_its_cells_were_made": "The learned potential PET-MAD-S 1.6 cooled 6 melts of about 100 atoms (starting temperature 4100 to 4500 K) at 90 to 290 K/ps, with its pressure corrected to DFT's, to 45% of their starting temperature, and then to 300 K in a few ps. VASP, in r²SCAN+rVV10 without spin, then relaxed each glass's atoms and volume at 0 K. Springs kept the hot anions from pairing. So fast a quench leaves more disorder than a real glass has, and the composition may really crystallise or unmix.", "cell": "Number 6 of 6. One cell's values scatter about the glass's.", "atoms_in_the_cell": {"Hf": 22, "O": 69, "Ta": 6, "Zr": 5}, "structure": {"method": "A learned potential's quench, last relaxed in r²SCAN+rVV10 by our DFT code.", "cubic_cell_side_angstrom": 10.909, "positions_angstrom": {"Hf": [[10.14, 0.48, 7.79], [0.69, 0.05, 3.28], [5.91, 0.57, 1.06], [1.43, 8.25, 7.45], [5.65, 1.16, 7.7], [0.34, 3.1, 4.75], [8.5, 1.55, 5.23], [3.31, 2.04, 2.14], [6.62, 8.31, 1.08], [0.73, 9.22, 10.87], [2.41, 4.6, 6.8], [2.4, 0.86, 6.72], [1.05, 4.0, 1.48], [7.96, 2.52, 9.33], [3.36, 9.13, 2.84], [5.46, 2.01, 4.58], [7.45, 4.73, 4.06], [8.78, 2.47, 2.07], [6.25, 9.36, 4.31], [0.83, 5.65, 9.43], [9.45, 5.08, 6.75], [3.74, 9.93, 9.4]], "O": [[2.7, 0.08, 2.55], [9.94, 1.98, 9.42], [4.4, 1.03, 6.07], [9.87, 9.82, 3.31], [5.07, 1.2, 2.78], [1.35, 2.26, 2.98], [1.12, 1.11, 8.25], [9.23, 3.8, 4.98], [0.71, 4.74, 3.31], [7.95, 0.69, 8.18], [3.84, 7.74, 9.67], [1.87, 5.71, 0.35], [8.29, 7.11, 1.12], [1.31, 0.28, 5.18], [7.79, 9.77, 0.32], [10.57, 4.99, 0.28], [0.81, 7.8, 9.44], [9.05, 10.63, 5.99], [7.51, 8.4, 3.01], [5.54, 6.15, 7.68], [2.66, 8.58, 0.81], [5.93, 2.94, 8.77], [7.7, 0.96, 1.74], [5.97, 5.66, 3.08], [5.26, 6.85, 0.8], [8.44, 9.05, 8.37], [8.6, 4.57, 2.33], [4.54, 2.04, 0.42], [5.61, 4.12, 5.05], [6.59, 8.07, 9.79], [10.12, 6.97, 3.8], [0.44, 4.75, 6.04], [10.67, 8.06, 1.21], [0.36, 0.06, 1.17], [1.97, 6.29, 7.81], [1.95, 2.73, 6.01], [4.23, 5.16, 10.13], [7.08, 5.43, 9.94], [2.78, 9.71, 7.59], [1.43, 7.68, 5.61], [10.81, 9.5, 7.23], [2.15, 10.69, 10.29], [8.07, 3.25, 0.24], [6.7, 0.96, 10.08], [9.99, 5.37, 8.69], [4.35, 8.97, 4.54], [5.27, 9.93, 10.73], [3.15, 4.16, 1.86], [6.76, 2.24, 6.3], [7.6, 5.53, 5.91], [10.12, 2.0, 6.41], [7.33, 2.69, 3.71], [6.78, 0.29, 4.67], [5.44, 9.58, 2.25], [1.45, 8.85, 3.32], [3.8, 2.96, 3.9], [2.91, 5.54, 5.0], [4.14, 3.78, 7.44], [9.78, 7.09, 6.61], [3.17, 6.84, 2.6], [2.02, 2.47, 0.13], [10.51, 10.48, 9.75], [5.6, 10.11, 8.2], [10.56, 2.48, 0.99], [1.94, 3.98, 8.86], [7.33, 8.49, 5.75], [3.84, 1.17, 8.66], [8.11, 3.85, 7.82], [9.92, 1.61, 3.69]], "Ta": [[3.37, 6.82, 0.52], [8.95, 8.76, 6.62], [7.15, 10.01, 9.45], [0.5, 1.25, 10.52], [9.43, 8.17, 2.61], [5.59, 6.45, 9.49]], "Zr": [[4.15, 4.97, 3.52], [8.62, 5.27, 0.39], [1.31, 6.77, 3.99], [6.2, 4.33, 7.05], [3.74, 3.15, 9.6]]}}, "density": {"method": "The volume that VASP's r²SCAN+rVV10 gave after the learned potential's quench.", "known_error": "It was 4% from the measured density (root mean square) in 45 oxide glasses and dense films.", "g_per_cm3": 8.41}, "thermal_conductivity": {"method": "Calculated by the harmonic theory of Allen and Feldman, in r²SCAN+rVV10 without spin, by our plane-wave PAW DFT code. That relaxed the cell's atoms again at its volume, to 0.003 eV/Å, and found its force constants by perturbation theory, at 500 eV and Γ. They were interpolated to 4×4×4 wavevectors, with the long-ranged forces of the Born charges. A mode's diffusivity sums its couplings to the others by the heat flux, and we gave that sum's delta function a Gaussian's standard deviation of 1.1 meV, which is four spacings of the lower half of the modes. The modes have Bose–Einstein statistics, and the structure is frozen at every temperature. Anharmonicity, the long free paths of sound waves, any electrons' heat and a film's interfaces are left out.", "known_error": "It usually reads low, and it failed its check on films. For about 55 bulk oxide glasses at room temperature, it gave a median 0.8 of the measured value, and 0.65 to 1.1 for eight in ten. About a quarter of those were measured as diffusivities, which we multiplied by our own heat capacities. For 19 oxide and nitride films the median was 0.8 too, but that range was 0.5 to 1.6, and it predicted the changes between one laboratory's films no better than assuming none. In–Zn and In–Ga–Zn oxides read 0.45 to 0.75, and no oxide of Hf or Zr could be checked. Other temperatures are nearly unchecked, and the cold values can be much lower still, as Si₃N₄'s was at 100 K.", "at_300_k_w_per_m_k": 0.81, "along_x_y_and_z_at_300_k_w_per_m_k": [0.848, 0.763, 0.82], "by_temperature_w_per_m_k": {"100 K": 0.394, "150 K": 0.545, "200 K": 0.662, "250 K": 0.748, "300 K": 0.81, "400 K": 0.89, "500 K": 0.934, "600 K": 0.962}}, "dielectric_response": {"method": "Perturbation theory in r²SCAN+rVV10 by our DFT code, on a shifted 2×2×2 mesh, with the ions' part from the harmonic modes at Γ. One soft mode can dominate that part in a cell.", "known_error": "These weren't themselves checked against measurements. In 356 oxide cells both constants were a median 2% above those of a method in VASP, whose static constant erred by about 25% against measured oxides. That one was 1.6 to 1.8 times too high for five of nine films with much La or Zr, and only 0.4 to 0.6 of the four highest measured constants, those of Nb₂O₅, SrTa₂O₆, LaLuO₃ and a bismuth borate.", "electronic_dielectric_constant": 4.37, "static_dielectric_constant": 18.3, "mean_born_charges_e": {"Hf": 5.01, "O": -2.47, "Ta": 5.71, "Zr": 5.18}}, "notes_on_the_results": {"remarks": ["1 of the 6 melts showed Bragg peaks at first, and ended amorphous only when cooled again, faster."]}, "run_times": ["r²SCAN+rVV10 relaxation, perturbation theory with a field and Allen–Feldman sums in our DFT code (102 atoms): 948 s on 16 vCPUs (AMD EPYC)."]}